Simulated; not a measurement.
{"formula": "RbSmTe2", "space_group": "R-3m", "property": "relaxed structure and formation energy", "method": {"name": "r²SCAN+rVV10", "program": "our DFT code", "known_error": "On compounds with a large volume per atom in our tests, it missed measured formation enthalpies by 0.06 eV per atom and volumes by 1.7% on average. Its competing phases and elements may have used one too. Put on one zero, their energies agreed within 0.13 meV per atom in nine of ten, but about one magnetic run in fifty ended in another state."}, "notes": ["A learned potential took the relaxation's first steps, and DFT finished it. No distortion of lower symmetry was looked for, except any that an order of spins or orbitals brings, so the crystal may be unstable against one.", "The values with spin–orbit coupling rest on a further run, with no atom moved. All the others leave it out. In our tests on six compounds, our DFT code and VASP differed by 0.01 eV per atom on average in the coupling's effect on the formation energy.", "The hull is built from a list of measured and predicted phases of these elements, in the same method. Most of those were relaxed by a learned potential and then loosely by DFT, which in a few left the potential's cell as it was.", "The formation energy is relative to bcc Rb, rhombohedral Sm and trigonal Te.", "Sm is calculated as trivalent, with its 4f electrons held in the core, so their moment and levels are left out. Its PAW file is pslibrary's, regenerated with an added f projector that was set by agreement with VASP.", "Holding 4f in the core leaves false steps in formation energy from one lanthanide to the next. The energy above the hull mostly cancels these steps. A frozen 4f shell overstates the lanthanides' contraction. In our r²SCAN tests against measured cells, insulators' volumes were typically 2% too large with Pr or Nd and 1 to 2% too small with Dy to Tm, against 0.5% too large with Y, La or Lu. Sm's empty 4f level may really lie below the conduction band, and narrow the gap.", "The gap in r²SCAN+rVV10 is typically 20 to 30% too narrow, by our tests.", "With spin–orbit coupling a gap in r²SCAN+rVV10 is usually too narrow, so it needn't be nearer the real one than the gap without.", "Its values with spin–orbit coupling are our DFT code's without it, plus the changes that VASP finds in r²SCAN, since our DFT code can't add it with our PAW files that hold 4f electrons in the core."], "caution": "Some of these results are doubtful; see the notes after them.", "values": {"formation_energy_eV_per_atom": -1.669, "energy_above_hull_meV_per_atom": 0, "band_gap_eV": 1.53, "gap_is_direct": false, "least_direct_gap_eV": 2.33, "density_g_per_cm3": 5.37, "volume_Å3_per_atom": 37.94, "magnetic_order_without_4f_moments": "none", "formation_energy_with_spin_orbit_eV_per_atom": -1.655, "band_gap_with_spin_orbit_eV": 1.23, "least_direct_gap_with_spin_orbit_eV": 2.11, "dimensions_of_bonding": 3, "is_polar": false, "nearest_neighbours_Å": {"Sm–Te": 3.15, "Rb–Te": 3.62}, "neighbours": {"Rb": "6 Te at 3.62 Å [RbTe₆ octahedron, angles 78 to 102°]", "Sm": "6 Te at 3.15 Å [SmTe₆ octahedron]", "Te": "3 Sm at 3.15 Å and 3 Rb at 3.62 Å"}, "lowest_mixture_of_other_formulas": [{"formula": "Sm2Te3", "space_group": "Pnma", "share_of_atoms": 0.625, "formation_energy_eV_per_atom": -1.72, "structure_is_from": "the Materials Project"}, {"formula": "Rb2Te", "space_group": "Pnma", "share_of_atoms": 0.375, "formation_energy_eV_per_atom": -1.198, "structure_is_from": "the Materials Project"}], "energy_above_that_mixture_meV_per_atom": -145}, "structure": {"cell": {"a": 4.555, "c": 25.334}, "sites": [["Rb", "3a", 0, 0, 0], ["Sm", "3b", 0, 0, 0.5], ["Te", "6c", 0, 0, 0.2352]], "relaxed_in": "r²SCAN+rVV10", "before_relaxation": {"source": "a calculated one from the Materials Project", "space_group": "R-3m", "cell": {"a": 4.596, "c": 25.523}, "sites": [["Rb", "3a", 0, 0, 0], ["Sm", "3b", 0, 0, 0.5], ["Te", "6c", 0, 0, 0.2347]]}}, "notes_on_the_results": {"notes": ["Through its 6 Te, Sm shares edges with 6 Sm. That count leaves out Rb.", "Another structure of this formula, one built by analogy with a form of RbYTe₂, in space group P6_3/mmc, lies 4 meV per atom above the crystal, which counts as a tie, and has nearly the same volume.", "The relaxed crystal is itself among the listed phases, one from the Materials Project, and the Materials Project or the COD lists a sample in its space group.", "No moments survive from a start with parallel spins.", "The band gap is indirect, from Γ to the zone-boundary point k = (0, 0.5, 1). The least direct gap lies at the zone-boundary point k = (0, 0.5, 1). Here k is in the reciprocal axes of the conventional cell.", "In VASP's r²SCAN, the gap with spin–orbit coupling is 1.27 eV, against 1.57 eV without it. Its band edges weren't searched for again with spin–orbit coupling, so its gap with that may be too wide."]}, "run_times": {"relaxation_and_ground_state": ["Our DFT code, r²SCAN+rVV10 single point (4 atoms, 64 k-points, spin-polarised): 19 s on 4 vCPUs (AMD EPYC 7R43).", "Our DFT code, r²SCAN+rVV10 relaxation, 2 runs (4 atoms): 5 s (64 k-points, 5 steps) and 9 s (256 k-points, 3 steps) on 4 vCPUs.", "Our DFT code, r²SCAN+rVV10 single point with band energies, 2 runs (4 atoms, 64 k-points): 4 s (bands at 14 k-points) and 8 s (bands at 48 k-points) on 4 vCPUs (Intel Xeon 6975P-C)."]}}